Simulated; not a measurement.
{"formula": "Zr13Fe2", "space_group": "P-1", "property": "altermagnetism and spin splitting", "method": {"name": "r²SCAN", "program": "dft", "known_error": "Its classing of a given order agreed with a second analysis for all 137 antiferromagnets in our tests, so it is as sure as the calculated order and structure."}, "notes": ["The remaining notes are on the crystal's structure and ground state.", "r²SCAN puts the magnetic metals Cr, Fe and Co too low in energy beside many of their compounds, so one that has been made can seem unstable, most of all where that element is among its competing phases.", "r²SCAN can give a metal moments that are too large, or that the real one lacks, and can choose the wrong order."], "values": {"is_altermagnet": false, "largest_spin_moment_within_a_sphere_μB": 1.4}, "structure": {"cell": {"a": 5.713, "b": 5.75, "c": 10.549, "alpha": 104.62, "beta": 102.24, "gamma": 96.01}, "sites": [["Zr", "1a", 0, 0, 0], ["Zr", "2i", 0.1502, 0.5587, 0.1484], ["Zr", "2i", 0.1576, 0.7804, 0.4794], ["Zr", "2i", 0.2332, 0.1172, 0.7827], ["Zr", "2i", 0.3092, 0.1228, 0.2967], ["Zr", "2i", 0.3915, 0.3884, 0.6078], ["Zr", "2i", 0.4129, 0.7133, 0.921], ["Fe", "2i", 0.0685, 0.644, 0.6988]], "relaxed_in": "r²SCAN", "starting_structure": "a calculated one from the Alexandria database"}, "ground_state": {"method": "r²SCAN", "program": "dft", "energy_above_hull_meV_per_atom": 76, "magnetic_order": "antiferromagnetic"}, "notes_on_the_results": {"notes": ["In the calculated order, spins are parallel out to 3.97 Å, and opposed in all of the Fe–Fe pairs at 5.71 Å and in all at 5.75 Å. The real crystal's pattern can be another.", "It isn't an altermagnet, since a translation takes one spin's atoms to the other's, which makes the two spins' bands the same at every k-point. None of the orders that were searched is one."]}}